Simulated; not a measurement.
{"formula": "Ti4NiC2", "space_group": "Cmcm", "property": "relaxed structure and formation energy", "method": {"name": "r²SCAN", "program": "dft", "known_error": "On alloys and other crystals with few anions or none in our tests, it missed measured formation enthalpies by 0.05 eV per atom and volumes by 1.5% on average. Its competing phases and elements may have used any of our builds. Put on one zero, their energies agreed within 0.13 meV per atom in nine of ten, but about one magnetic run in fifty ended in another state."}, "notes": ["A learned potential took the relaxation's first steps, and DFT finished it. No distortion of lower symmetry was looked for, except any that an order of spins or orbitals brings, so the crystal may be unstable against one.", "The hull is built from a list of measured and predicted phases of these elements, in the same method. Most of those were relaxed by a learned potential and then loosely by DFT, which in a few left the potential's cell as it was.", "In our tests the cohesive energies of 22 transition metals missed by 0.4 eV per atom on average, and a compound carries its elements' errors in proportion.", "The states at the Fermi level are averaged over about 0.1 eV.", "A label such as Ti1 counts that element's sites, in the structure's order.", "Our list of phases has no other structure of this formula, so none was compared."], "structure": {"cell": {"a": 3.08, "b": 10.247, "c": 10.962}, "sites": [["Ti", "4a", 0, 0, 0], ["Ti", "4c", 0, 0.4347, 0.25], ["Ti", "8f", 0, 0.2662, 0.6085], ["Ni", "4c", 0, 0.1124, 0.25], ["C", "8f", 0, 0.3651, 0.0605]], "relaxed_in": "r²SCAN", "before_relaxation": {"source": "a calculated one from the Alexandria database", "space_group": "Cmcm", "cell": {"a": 3.087, "b": 10.286, "c": 11.015}, "sites": [["Ti", "4a", 0, 0, 0], ["Ti", "4c", 0, 0.4333, 0.25], ["Ti", "8f", 0, 0.2659, 0.6077], ["Ni", "4c", 0, 0.1128, 0.25], ["C", "8f", 0, 0.3654, 0.061]]}}, "values": {"formation_energy_eV_per_atom": -0.721, "energy_above_hull_meV_per_atom": 39, "cohesive_energy_eV_per_atom": 6.24, "band_gap_eV": 0.0, "states_at_fermi_level_per_eV_per_atom": 0.48, "unenhanced_sommerfeld_coefficient_mJ_per_K2_per_mol_of_atoms": 1.12, "density_g_per_cm3": 5.26, "volume_Å3_per_atom": 12.36, "magnetic_order": "none", "dimensions_of_bonding": 3, "is_polar": false, "nearest_neighbours_Å": {"Ti–C": 2.11, "Ti–Ni": 2.38}, "neighbours": {"Ti1": "4 C at 2.17 Å, 2 Ni at 2.97 Å and 12 Ti at 2.98 to 3.21 Å", "Ti2": "2 C at 2.20 Å, 2 Ni at 2.38 Å and 10 Ti (4 at 3.00, 2 at 3.08 and 4 at 3.21 Å)", "Ti3": "3 C at 2.11 Å, 2 Ni at 2.51 Å and 10 Ti at 2.85 to 3.10 Å", "Ni": "8 Ti (2 at 2.38, 4 at 2.51 and 2 at 2.97 Å)", "C": "6 Ti (3 at 2.11, 2 at 2.17 and 1 at 2.20 Å) [CTi₆ octahedron, angles 85 to 95°]"}, "shortest_distances_of_other_pairs_Å": {"Ni–Ni": 3.08}, "lowest_mixture_of_other_formulas": [{"formula": "Ti3C2", "space_group": "Fddd", "share_of_atoms": 0.714, "formation_energy_eV_per_atom": -0.903, "structure_is_from": "Alexandria"}, {"formula": "TiNi", "space_group": "Cmcm", "share_of_atoms": 0.286, "formation_energy_eV_per_atom": -0.4, "structure_is_from": "the Materials Project"}], "energy_above_that_mixture_meV_per_atom": 39}, "notes_on_the_results": {"notes": ["Through its 4 C, Ti1 shares edges with 4 Ti, and corners with 12 Ti (Ti–C–Ti 92 to 177°). Through its 2 C, Ti2 shares corners with 10 Ti (Ti–C–Ti 88 to 170°). Through its 3 C, Ti3 shares edges with 3 Ti, and corners with 9 Ti (Ti–C–Ti 88 to 177°). That count leaves out Ni.", "The formation energy is relative to ω-Ti (lower in r²SCAN than its usual form), ferromagnetic fcc Ni and graphite.", "The relaxed crystal is itself among the listed phases, one from Alexandria.", "No lower state came from starting with parallel or opposed spins."]}, "run_times": {"relaxation_and_ground_state": ["The learned potential PET-OMat, first guess at the structure, which DFT may not use (14 atoms): 6 s on 4 vCPUs (AMD EPYC).", "r²SCAN single point, 6 runs (14 atoms): from 16 s (192 k-points, light settings) to 49 s (192 k-points, spin-polarised, light settings) on 4 vCPUs (AMD EPYC), summing to 2.9 min.", "r²SCAN single point, 5 runs: from 12 s (14 atoms, 576 k-points) to 29 s (28 atoms, 96 k-points, spin-polarised, light settings) on 16 vCPUs (AMD EPYC), summing to 1.9 min.", "r²SCAN relaxation (14 atoms, 240 k-points, 5 steps): 14 s on 16 vCPUs (AMD EPYC).", "r²SCAN single point with band energies (14 atoms, 324 k-points, bands at 240 k-points): 14 s on 16 vCPUs (AMD EPYC).", "Together these used 49 vCPU-minutes."]}}